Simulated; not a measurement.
{"formula": "AuSeO3", "space_group": "P-1", "property": "relaxed structure and formation energy", "method": {"name": "r²SCAN+rVV10", "program": "our DFT code", "known_error": "On layered crystals in our tests, it missed measured formation enthalpies by 0.08 eV per atom and volumes by 1.9% on average. Its competing phases and elements may have used any of our builds. Put on one zero, their energies agreed within 0.13 meV per atom in nine of ten, but about one magnetic run in fifty ended in another state."}, "notes": ["A learned potential took the relaxation's first steps, and DFT finished it. No distortion of lower symmetry was looked for, except any that an order of spins or orbitals brings, so the crystal may be unstable against one.", "The values with spin–orbit coupling rest on a further run, with no atom moved. All the others leave it out.", "The hull is built from a list of measured and predicted phases of these elements, in the same method. Most of those were relaxed by a learned potential and then loosely by DFT, which in a few left the potential's cell as it was.", "In our tests the cohesive energies of 22 transition metals missed by 0.4 eV per atom on average, and a compound carries its elements' errors in proportion.", "A label such as Au1 counts that element's sites, in the structure's order.", "The formation energy is relative to fcc Au, trigonal Se and O₂ molecules."], "caution": "Some of these results are doubtful; see the notes after them.", "values": {"formation_energy_eV_per_atom": -0.464, "energy_above_hull_meV_per_atom": 68, "cohesive_energy_eV_per_atom": 3.48, "band_gap_eV": 0.5, "gap_is_direct": false, "least_direct_gap_eV": 0.86, "density_g_per_cm3": 6.65, "volume_Å3_per_atom": 16.17, "magnetic_order": "none", "formation_energy_with_spin_orbit_eV_per_atom": -0.466, "band_gap_with_spin_orbit_eV": 0.45, "least_direct_gap_with_spin_orbit_eV": 0.8, "dimensions_of_bonding": 2, "is_polar": false, "nearest_neighbours_Å": {"Se–O": 1.69, "Au–O": 2.0}, "neighbours": {"Au1": "2 O at 2.02 Å (180° apart) and 2 Au at 2.99 Å [2 more O at 2.97 Å]", "Au2": "4 O (2 at 2.00 and 2 at 2.02 Å) and 2 Au at 2.99 Å [AuO₄ square, angles 85 to 95°]", "Se": "3 O (1 at 1.69 and 2 at 1.73 Å) [SeO₃ trigonal pyramid]", "O1": "1 Se at 1.69 Å and 1 Au at 2.02 Å (Se–O–Au 126°)", "O2": "1 Se at 1.73 Å and 1 Au at 2.02 Å (Se–O–Au 120°)", "O3": "1 Se at 1.73 Å and 1 Au at 2.00 Å (Se–O–Au 130°)"}, "lowest_mixture_of_other_formulas": [{"formula": "Au2(Se2O5)(SeO3)2", "space_group": "C2/c", "share_of_atoms": 0.85, "formation_energy_eV_per_atom": -0.609, "structure_is_from": "the Materials Project"}, {"formula": "Au2O3", "space_group": "Fdd2", "share_of_atoms": 0.083, "formation_energy_eV_per_atom": -0.173, "structure_is_from": "the Materials Project"}, {"formula": "Au", "share_of_atoms": 0.067}], "energy_above_that_mixture_meV_per_atom": 68}, "structure": {"cell": {"a": 4.79, "b": 5.74, "c": 6.713, "alpha": 106.17, "beta": 94.4, "gamma": 111.46}, "sites": [["Au", "1a", 0, 0, 0], ["Au", "1e", 0.5, 0.5, 0], ["Se", "2i", 0.1206, 0.7297, 0.3563], ["O", "2i", 0.1236, 0.9951, 0.2928], ["O", "2i", 0.168, 0.5441, 0.8304], ["O", "2i", 0.4398, 0.6863, 0.2819]], "relaxed_in": "r²SCAN+rVV10", "before_relaxation": {"source": "a calculated one from the Alexandria database", "space_group": "P-1", "cell": {"a": 4.974, "b": 6.071, "c": 7.13, "alpha": 106.9, "beta": 93.66, "gamma": 109.83}, "sites": [["Au", "1a", 0, 0, 0], ["Au", "1e", 0.5, 0.5, 0], ["Se", "2i", 0.1061, 0.7281, 0.3343], ["O", "2i", 0.102, 0.9822, 0.276], ["O", "2i", 0.1725, 0.534, 0.8359], ["O", "2i", 0.4168, 0.6747, 0.2669]]}}, "repeats": [{"of": "relaxation and ground state", "report": ["VASP relaxed AuSeO₃ again in r²SCAN+rVV10, from our DFT code's structure but with its own starting spins, with VASP's own PAW files and energies of the elements. Our DFT code's values are in brackets.", "It has space group P-1, with a = 4.795 Å (4.790 Å), b = 5.730 Å (5.740 Å), c = 6.732 Å (6.713 Å), α = 106.25° (106.17°), β = 94.55° (94.40°), γ = 111.32° (111.46°), and no atom shifted by more than 0.008 Å within the cell.", "Formation energy: −0.466 eV per atom (−0.464).", "Volume: 16.20 Å³ per atom (16.17).", "Gap: 0.47 eV (0.50)."], "run_times": {"this_calculation": ["The learned potential PET-OMat, finite-difference Hessian to precondition DFT's relaxation, 2 runs (10 atoms): 10 to 15 s each on 4 vCPUs (Intel Xeon)."]}}], "notes_on_the_results": {"notes": ["With a gap as narrow as this crystal's, r²SCAN+rVV10 can put the wrong valley lowest, as it does in Ge.", "Through its 2 O, Au1 shares corners with 2 Se. Through its 4 O, Au2 shares corners with 4 Se. Through its 3 O, Se shares corners with 3 Au.", "The strongest bonds, judged by their lengths, form layers, and the shortest contact between those is Se–O at 3.02 Å.", "Another structure of this formula, one from Alexandria in space group P-1 too but with its atoms arranged differently, lies 35 meV per atom below the crystal. That structure has a formation energy of −0.499 eV per atom and 15.2 Å³ per atom, and is listed with 10 atoms in its primitive cell. On its own mesh of k-points, that structure's gap is 1.4 eV in r²SCAN+rVV10.", "No moments survive from a start with parallel spins.", "The band gap is indirect, from the zone-boundary point k = (0.5, −0.5, 0) to a point near k = (0.04, −0.42, 0.13). The least direct gap lies at a point near k = (0.37, −0.39, 0.08). Here k is in the reciprocal axes of the conventional cell.", "In r²SCAN+rVV10, a gap as narrow as this crystal's is often half the real one, or less."]}, "run_times": {"relaxation_and_ground_state": ["The learned potential PET-MAD, first guess at the structure, which DFT may not use (10 atoms): 12 s on 4 vCPUs (Intel Xeon).", "Our DFT code, r²SCAN+rVV10 single point, 2 runs (10 atoms): 7 s (60 k-points, spin-polarised) and 11 s (320 k-points) on 16 vCPUs (AMD EPYC).", "Our DFT code, r²SCAN+rVV10 single point (10 atoms, 96 k-points): 13 s on 4 vCPUs (AMD EPYC).", "Our DFT code, r²SCAN+rVV10 relaxation, 2 runs (10 atoms): 13 s (280 k-points, 2 steps) and 16 s (120 k-points, 11 steps) on 16 vCPUs (AMD EPYC).", "Our DFT code, r²SCAN+rVV10 single point with band energies, 3 runs (10 atoms, 144 k-points): from 8 s (bands at 61 k-points) to 16 s (bands at 405 k-points) on 16 vCPUs (AMD EPYC), summing to 32 s.", "Our DFT code, r²SCAN+rVV10+SOC single point with band energies (10 atoms, 96 k-points, bands at 16 k-points): 15 s on 16 vCPUs (AMD EPYC).", "Together these used 27 vCPU-minutes."]}}